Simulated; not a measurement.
{"formula": "FeScO3", "space_group": "R3c", "property": "piezoelectric response", "method": {"name": "r²SCAN+U (U = 2.5 eV on Fe), from the Berry phases and stresses of strained cells, the Born charges and the vibrations at Γ, at 0 K, with those charges from Berry phases, and with the electronic permittivity in HSE06, in its magnetic order", "program": "dft", "known_error": "In our tests of r²SCAN on three crystals like wurtzite, d₃₃ was 2 to 20% from the measured one, and a soft crystal's coefficients, or those whose electrons' and atoms' parts largely cancel, can be much further off; none of those tests was on a magnet."}, "notes": ["Perturbation theory here doesn't take r²SCAN with spin, so the electronic permittivity, on which k² and g rest in part, is HSE06's. In our tests HSE06's electronic permittivity was 5% below the measured one in MnO, and 7 to 25% below PBEsol+U's in four oxides.", "The coefficients are the independent ones of one domain, in Voigt's notation, with x along a and y in the plane of a and b. e is for a held strain, and d for a free crystal.", "The remaining notes are on the crystal's structure and ground state.", "The measured crystal that matches it was made under high pressure, and may be only metastable at normal pressure.", "Another structure of this formula, one from the Materials Project in space group P6_3cm, lies 8 meV per atom below the crystal.", "A real form can lie above another if it is made at high pressure or temperature. DFT can also misrank two forms, as r²SCAN puts rutile above anatase, and hcp Co above bcc.", "In our tests on oxides, the gap in r²SCAN with a U missed measured ones by 0.5 eV on average, and was about as often too wide as too narrow.", "r²SCAN+U can choose the wrong magnetic order, or give one to a crystal that really has none."], "caution": "Some of these results are doubtful; see the notes after them.", "values": {"largest_longitudinal_e_C_per_m2": 1.35, "largest_longitudinal_d_pC_per_N": 5.2, "largest_shear_d_pC_per_N": 5.8, "size_of_hydrostatic_d_pC_per_N": 4.9, "largest_longitudinal_g_mV_m_per_N": 28.1, "largest_thickness_coupling_k2_percent": 3.7, "largest_shear_thickness_coupling_k2_percent": 1.4, "largest_clamped_film_e31f_C_per_m2": 0.24, "largest_harvesting_figure_GPa": 0.3, "e_C_per_m2": {"e15": -0.45, "e22": -0.1, "e31": -0.57, "e33": -1.35}, "d_pC_per_N": {"d15": -5.5, "d22": -0.9, "d31": 0.2, "d33": -5.2}, "elastic_constants_GPa": {"C11": 338, "C12": 169, "C13": 126, "C33": 268, "C44": 86.5, "C14": 11.1}}, "structure": {"cell": {"a": 5.202, "c": 13.935}, "sites": [["Fe", "6a", 0, 0, 0], ["Sc", "6a", 0, 0, 0.2113], ["O", "18b", 0.0194, 0.3104, 0.1036]], "relaxed_in": "r²SCAN+U (U = 2.5 eV on Fe)", "starting_structure": "a measured one from the Crystallography Open Database"}, "ground_state": {"method": "r²SCAN+U", "program": "dft", "energy_above_hull_meV_per_atom": 31, "magnetic_order": "antiferromagnetic"}, "notes_on_the_results": {"notes": ["The longitudinal e is largest in size along c, at −1.35 C/m². Of that, −0.03 comes from the electrons with the atoms held, and −1.32 from the atoms' shifts, to which the vibration at 285 cm⁻¹ (68% O and 28% Sc, by kinetic energy) gives −1.65.", "A plate's most nearly longitudinal thickness vibration has a coupling k² of up to 3.7%, with the plate's normal along c. Along it, the static permittivity with the cell held is 20.0, and the stiffness against stretching is 268 GPa. A shear thickness vibration's k² is up to 1.4%, with the normal along (x, y, z) = (0.00, −0.97, 0.23). Its motion is along (x, y, z) = (0.00, 0.23, 0.97), with an e of 0.45 C/m² in size and a stiffness at zero field of 82.4 GPa. The static permittivity along that normal is 20.4.", "In a film that its substrate holds in the plane, the transverse coefficient e₃₁,f, which is the charge on its faces for a stretch in the plane, is up to 0.24 C/m² in size, with the film's normal along (x, y, z) = (0.00, 0.99, 0.11). With that normal, e₃₁,f is +0.24 C/m² for a stretch along (x, y, z) = (1.00, 0.00, 0.00), against +0.06 for one across that. Of the +0.24, −0.03 comes from the electrons with the atoms held, and +0.27 from the atoms' shifts, to which the vibration at 255 cm⁻¹ (45% Fe, 37% Sc and 18% O, by kinetic energy) gives +0.41. The harvesting figure e₃₁,f²/ε is up to 0.3 GPa, with the normal along (x, y, z) = (0.00, 0.99, 0.11), where the film's relative permittivity is 20.7.", "In size, the largest longitudinal d is 5.2 pC/N, along c. The largest voltage coefficient g of a plate with electrodes on its faces, which is d over the free crystal's permittivity, both along its normal, is 28.1 mV m/N, along c. The largest shear coefficient of any cut is 5.8 pC/N in size, with the field along a, and the shear in a plane that contains the field. The hydrostatic coefficient, which is the polarisation that an equal pressure on all sides gives, is 4.9 pC/N in size. For a field along the polar axis, in whichever sense gives the larger result, the least of the three principal strain coefficients is −0.2 pC/N. That is no further from zero than its error of 0.8 pC/N, so its sign isn't settled.", "For comparison, the crystal was relaxed again and calculated wholly in PBEsol, with a U of 3.5 eV on Fe. Its volume there is 1.0% smaller. That gives a largest longitudinal e of 1.31 C/m² and d of 5.4 pC/N. That relaxation, and any run in PBEsol with phonons or Berry phases, count in this record's times, but not in its values."]}, "run_times": {"this_property": ["r²SCAN+U finite-difference Γ-point phonons with their ground state (10 atoms, 108 k-points, spin-polarised): 12 min on 4 vCPUs (AMD EPYC 9R45).", "r²SCAN+U single point with Berry-phase polarisation, 16 runs (10 atoms, 5×5×5 k-mesh, spin-polarised): 27 s to 2.4 min each on 4 vCPUs, summing to 19 min.", "HSE06 single point (10 atoms, 3×3×3 k-mesh, spin-polarised): 35 s on 16 vCPUs (Intel Xeon).", "HSE06 DFPT permittivity and Born charges with their ground state (10 atoms, 3×3×3 k-mesh, spin-polarised): 90 s on 16 vCPUs (AMD EPYC).", "PBEsol+U single point, 2 runs (10 atoms, spin-polarised): 7 s (108 k-points) and 14 s (7×7×7 k-mesh) on 4 vCPUs.", "PBEsol+U relaxation (10 atoms, 108 k-points, spin-polarised, 5 steps): 30 s on 4 vCPUs (AMD EPYC 7R43).", "PBEsol+U single point with band energies, 4 runs (10 atoms, 7×7×7 k-mesh, spin-polarised): from 14 s (bands at 45 k-points) to 40 s (bands at 61 k-points) on 4 vCPUs (Intel Xeon), summing to 94 s.", "PBEsol+U DFPT Γ-point phonons, permittivity and Born charges with their ground state (10 atoms, 162 k-points, 648-point k-mesh for the field's response in a reduced basis, 1,944-point k-mesh for the sum of the electric susceptibility, spin-polarised): 2.3 min on one H100 GPU.", "PBEsol+U single point with Berry-phase polarisation, 5 runs (10 atoms, 5×5×5 k-mesh, spin-polarised): 24 to 55 s each on 4 vCPUs, summing to 2.8 min.", "Together these used 3.0 vCPU-hours and 2.3 min of an H100."]}}